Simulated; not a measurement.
{"formula": "VWMo4", "space_group": "Cmmm", "property": "plasma frequency and Fermi velocity", "method": {"name": "r²SCAN", "program": "The DFT code and BoltzTraP2 26.3.1", "known_error": "In our tests on 28 metals, its plasma frequencies missed the measured ones by 13% in the median and were mostly too high, most of all in the magnets Fe and FeSn, at 1.7 and 2.6 times the measured."}, "notes": ["BoltzTraP2 interpolated the bands from 2376 irreducible k-points. The sums over the Fermi surface are at 300 K, without spin–orbit coupling. The plasma frequency is Drude's, unscreened. All electrons are taken to have one mean free path λ, which isn't calculated. Correlations that make electrons heavier are left out."], "structure": {"cell": {"a": 4.422, "b": 9.383, "c": 4.418}, "sites": [["V", "2a", 0, 0, 0], ["W", "2c", 0.5, 0, 0.5], ["Mo", "4i", 0, 0.3332, 0], ["Mo", "4j", 0, 0.1659, 0.5]], "relaxed_in": "r²SCAN", "starting_structure": "a calculated one from the Alexandria database"}, "values": {"plasma_frequency_eV": 7.03, "rms_fermi_velocity_1e5_m_per_s": 7.89, "resistivity_times_mean_free_path_1e-16_ohm_m2": 8.35, "lowest_plasma_frequency_eV": 6.82, "highest_plasma_frequency_eV": 7.24, "resistivity_times_mean_free_path_along_best_axis_1e-16_ohm_m2": 8.08, "resistivity_times_mean_free_path_along_worst_axis_1e-16_ohm_m2": 8.72}, "ground_state": {"method": "r²SCAN", "program": "dft", "energy_above_hull_meV_per_atom": 0, "magnetic_order": "none"}, "notes_on_the_results": {"notes": ["The plasma frequency is 7.24 eV along a, 7.02 along c and 6.82 along b, with a root mean square of 7.03. On their own k-mesh, these sums have 0.46 states per eV and atom at the Fermi level.", "The resistivity times λ is 8.08 × 10⁻¹⁶ Ω m² along a, 8.28 along b and 8.72 along c, with a harmonic mean of 8.35."]}, "run_times": {"this_property": ["r²SCAN single point with band energies, 4 runs (6 atoms, 504 k-points): from 14 s (bands at 150 k-points) to 29 s (bands at 320 k-points) on 4 vCPUs (AMD EPYC), summing to 88 s.", "r²SCAN single point with band energies, 4 runs (6 atoms, 504 k-points): from 9 s to 14 s (both of those: bands at 1,188 k-points) on 16 vCPUs (AMD EPYC), summing to 48 s.", "BoltzTraP2, band interpolation and Boltzmann transport, 4 runs (6 atoms): from 9 s (6 bands, 150 irreducible k-points) to 25 s (7 bands, 2,376 irreducible k-points) on 4 vCPUs (AMD EPYC), summing to 55 s.", "Together these used 22 vCPU-minutes."]}}